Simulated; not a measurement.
{"formula": "CaZn2In", "space_group": "Pmma", "property": "surface energy and work function", "of": {"face": "(1 0 1)", "terminations": ["half a plane of Zn, with In at 0.22 Å beneath it as cut", "half a plane of Zn, with Ca at 1.22 Å beneath it as cut"]}, "method": {"name": "r²SCAN on a slab", "program": "dft", "known_error": "In our r²SCAN tests, work functions were 0.2 eV too low on average and up to 0.7 (37 faces of 16 crystals), and five elements' mean surface energies within 21% of measurement; compounds' are untested."}, "notes": ["The surface stress is rough: in our test on one face of a metal, it went from 0.8 to 1.9 N/m with the mesh and the thickness.", "The cut leaves half of one plane on each side, and a face that ends in a whole plane can have very different values.", "The cut breaks 15.4 Ca–In (3.30 to 3.39 Å), 11.5 Ca–Zn (3.03 to 3.41 Å), 10.3 Zn–Zn (2.60 to 2.97 Å), 5.1 Zn–In (2.89 to 2.96 Å), 2.6 Ca–Ca (3.87 Å) and 2.6 In–In (3.40 Å) bonds per nm², for the two new faces together.", "The slab's two sides differ, so its energy and stress are their means, and any pair of numbers is in the order of the terminations.", "The slab is bare and stoichiometric. A learned potential (PET-OMat) chose its cut and starting positions, from which r²SCAN relaxed it, with its middle held. A reconstruction may have been missed, and no other thickness was tried."], "structure": {"cell": {"a": 5.214, "b": 4.267, "c": 7.499}, "sites": [["Ca", "2e", 0.25, 0, 0.3093], ["Zn", "2b", 0, 0.5, 0], ["Zn", "2e", 0.25, 0, 0.9052], ["In", "2f", 0.25, 0.5, 0.6456]], "relaxed_in": "r²SCAN", "starting_structure": "a calculated one, made by putting other elements into a structure from the Materials Project or the Crystallography Open Database and relaxing it with the learned potential PET-OMat", "slab": {"atoms": 48, "thickness_A": 12.8, "surface_cell": {"a": 8.53, "b": 9.13, "gamma": 90.0}}}, "values": {"mean_surface_energy_J_per_m2": 0.96, "work_function_eV": [4.08, 3.22], "mean_tensile_surface_stress_averaged_over_directions_N_per_m": 0.8, "outer_atoms_move_out_from_slab_middle_A": [{"Zn": -0.28}, {"Zn": -0.17}]}, "ground_state": {"method": "r²SCAN", "program": "dft", "energy_above_hull_meV_per_atom": 33, "magnetic_order": "none"}, "notes_on_the_results": {"notes": ["Another cut of this face gives 0.92 J/m², as the mean of its two sides.", "Another cut of this face gives 0.94 J/m²."]}, "run_times": {"this_property": ["The learned potential PET-OMat, first guess at the structure, which DFT may not use (8 atoms): 14 s on 4 vCPUs (AMD EPYC).", "The learned potential PET-OMat, screening and relaxations of candidate slabs, 3 runs (at most 112 atoms): from 37 s (1 face) to 3.2 min (13 faces) on 16 vCPUs (AMD EPYC), summing to 4.5 min.", "r²SCAN relaxation in a fixed cell, 6 runs (cell with vacuum): from 16 s (16 atoms, 63 k-points, 4 steps) to 3.1 min (48 atoms, 20 k-points, 5 steps) on 16 vCPUs, summing to 7.5 min.", "r²SCAN single point, 11 runs: from 6 s (8 atoms, 1,352 k-points) to 2.1 min (48 atoms, 42 k-points, cell with vacuum) on 16 vCPUs, summing to 8.2 min.", "Together these used 5.4 vCPU-hours.", "These runs were for 6 cuts of its faces together."]}}